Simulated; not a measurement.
{"formula": "LuNbO4", "space_group": "P2/c", "property": "Seebeck coefficient against doping and temperature", "of": {"carriers": "electrons"}, "method": {"name": "Boltzmann equation at a constant relaxation time, on r²SCAN's bands with spin–orbit coupling", "program": "The DFT code and BoltzTraP2 26.3.1", "known_error": "In our only tests with gaps over 1 eV in r²SCAN, on three oxides and TiCoSb, whose gaps reach 2.2 eV, it fell short of all 14 measured coefficients, typically by a third."}, "notes": ["BoltzTraP2 interpolated the bands from 203 k-points that symmetry leaves distinct, and misses further points near the edges by about 2 meV.", "Each mass is that of one parabolic band with as many electrons and the same conductivity or Seebeck coefficient.", "The values without an axis are for grains of all orientations side by side. In so low a symmetry the axes are the conductivity's principal ones, which are found anew at each doping and temperature.", "While one sign of carrier conducts, the coefficient depends on how the relaxation time changes with energy, and not on its length. The second set of values has scattering in proportion to the density of states, which in doped crystals missed measurements by more, nearly always falling short, and sometimes had the wrong sign.", "Doping only moves the Fermi level in the static crystal's bands, which is crude at 10²¹ per cm³. Phonon drag and polarons are left out, and whether the crystal can be so doped or so heated isn't calculated.", "The remaining notes are on the crystal's structure and ground state.", "In a wide-gap oxide of Ti, V, Nb, Ta, Mo or W, the gap in r²SCAN is typically 0 to 15% below the measured edge of absorption, by our tests."], "caution": "Some of these results are doubtful; see the notes after them.", "values": {"net_doping_per_cm3": [1e+18, 1e+19, 1e+20, 1e+21], "seebeck_coefficient_microvolt_per_K": {"300 K": [-682, -484, -289, -118], "600 K": [-775, -576, -379, -190], "900 K": [-823, -624, -426, -232]}, "seebeck_coefficient_with_scattering_by_density_of_states_microvolt_per_K": {"300 K": [-614, -416, -223, -55], "600 K": [-711, -512, -315, -130], "900 K": [-770, -572, -374, -183]}, "seebeck_coefficient_by_axis_microvolt_per_K": {"best conducting": {"300 K": [-680, -482, -288, -120], "600 K": [-776, -578, -381, -192], "900 K": [-818, -620, -422, -226]}, "second": {"300 K": [-682, -484, -289, -115], "600 K": [-780, -581, -384, -198], "900 K": [-842, -644, -446, -254]}, "third": {"300 K": [-685, -487, -292, -118], "600 K": [-764, -566, -368, -174], "900 K": [-805, -607, -408, -212]}}, "conductivity_over_relaxation_time_1e18_per_ohm_m_s": {"300 K": [0.0094, 0.094, 0.92, 7.7], "600 K": [0.0064, 0.064, 0.63, 5.6], "900 K": [0.0048, 0.048, 0.47, 4.4]}, "conductivity_over_relaxation_time_by_axis_1e18_per_ohm_m_s": {"best conducting": {"300 K": [0.014, 0.14, 1.4, 11], "600 K": [0.0096, 0.096, 0.95, 8.5], "900 K": [0.0072, 0.072, 0.71, 6.6]}, "second": {"300 K": [0.0079, 0.079, 0.77, 6.5], "600 K": [0.0054, 0.054, 0.53, 4.7], "900 K": [0.0042, 0.042, 0.42, 4.0]}, "third": {"300 K": [0.0063, 0.063, 0.62, 5.3], "600 K": [0.0042, 0.042, 0.41, 3.6], "900 K": [0.0029, 0.029, 0.29, 2.6]}}, "fermi_level_above_the_conduction_band_bottom_eV": {"300 K": [-0.14, -0.08, -0.02, 0.06], "600 K": [-0.35, -0.23, -0.11, 0.02], "900 K": [-0.58, -0.41, -0.23, -0.04]}, "conductivity_mass_in_electron_masses": {"300 K": [3.0, 3.0, 3.1, 3.7], "600 K": [4.4, 4.4, 4.5, 5.0], "900 K": [5.9, 5.9, 5.9, 6.4]}, "seebeck_mass_in_electron_masses": {"300 K": [4.3, 4.3, 4.3, 4.4], "600 K": [4.4, 4.4, 4.4, 4.4], "900 K": [4.3, 4.3, 4.3, 4.2]}, "highest_power_factor_over_relaxation_time_1e10_W_per_m_K2_s": {"300 K": 11, "600 K": 20, "900 K": 24}, "doping_at_that_power_factor_per_cm3": {"300 K": 6e+20, "600 K": 1e+21, "900 K": 1e+21}, "seebeck_coefficient_at_that_power_factor_microvolt_per_K": {"300 K": -156, "600 K": -190, "900 K": -232}, "gap_of_these_bands_eV": 3.81}, "structure": {"cell": {"a": 5.051, "b": 5.358, "c": 5.246, "beta": 95.29}, "sites": [["Lu", "2e", 0, 0.2409, 0.25], ["Nb", "2f", 0.5, 0.7088, 0.25], ["O", "4g", 0.2503, 0.0744, 0.5891], ["O", "4g", 0.2605, 0.4403, 0.9799]], "relaxed_in": "r²SCAN", "starting_structure": "a calculated one from the Materials Project"}, "ground_state": {"method": "r²SCAN", "program": "dft", "energy_above_hull_meV_per_atom": 0, "magnetic_order": "none"}, "notes_on_the_results": {"notes": ["The bands have a gap of 3.81 eV, against a gap of 3.84 eV without spin–orbit coupling.", "Within 0.3 eV of their bottom, the conduction bands have minima at a point near k = (0.36, 0.5, 0.31) (2 valleys). Here k is in the reciprocal axes of the conventional cell. Valleys with a barrier of under 15 meV between them count as one.", "The highest power factor is sought among the dopings of 10¹⁷ to 10²¹ per cm³ that give the coefficient the carriers' own sign, and leave the Fermi level within 0.5 eV of the gap. At 600 and 900 K it is still rising at one of those limits."]}, "run_times": {"this_property": ["r²SCAN+SOC single point with band energies, 3 runs (12 atoms, 72 k-points): from 7 s (bands at 12 k-points) to 19 s (bands at 144 k-points) on 16 vCPUs (AMD EPYC), summing to 43 s.", "BoltzTraP2, band interpolation and Boltzmann transport (12 atoms, 17 bands, 203 irreducible k-points): 10 s on 4 vCPUs (Intel Xeon).", "BoltzTraP2, band interpolation and search for valleys (12 atoms, 17 bands, 203 irreducible k-points): 4 s on 4 vCPUs (Intel Xeon).", "Together these used 12 vCPU-minutes."]}}